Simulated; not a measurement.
{"formula": "Na3Sc3ZrS8", "space_group": "R-3m", "property": "effective masses", "method": {"name": "r²SCAN without spin–orbit coupling or phonons, as the bare bands' conductivity masses, averaged over each edge's carriers at 300 K", "program": "The DFT code and BoltzTraP2 26.3.1", "known_error": "In our tests against HSE06 with spin–orbit coupling, r²SCAN's mean masses were 8% off for the electrons of 12 semiconductors and 13% off for the holes of nine, which were mostly too light."}, "notes": ["A carrier's mass is the harmonic mean over directions.", "The distance to the next band is the least at one k-point, among the states within 0.1 eV of the edge.", "Spin–orbit coupling splits a degenerate valence top, and can make the holes' density-of-states mass lighter.", "The remaining notes are on the crystal's structure and ground state.", "The gap in r²SCAN is typically 20 to 30% too narrow, by our tests."], "values": {"electron_mass_mₑ": 0.92, "electron_masses_by_direction_mₑ": {"in the ab plane": 0.76, "along c": 1.6}, "electron_density_of_states_mass_mₑ": 0.98, "effective_density_of_conduction_states_at_300_K_per_cm3": 2.4e+19, "conduction_bottom_at": "Γ", "distance_to_the_next_conduction_band_eV": 0.05, "hole_mass_mₑ": 0.71, "hole_masses_by_direction_mₑ": {"in the ab plane": 0.48, "along c": 11}, "hole_density_of_states_mass_mₑ": 1.9, "effective_density_of_valence_states_at_300_K_per_cm3": 6.5e+19, "valence_top_at": "Γ", "distance_to_the_next_valence_band_eV": 0.0}, "structure": {"cell": {"a": 7.475, "c": 19.931}, "sites": [["Na", "9d", 0.5, 0, 0.5], ["Sc", "9e", 0.5, 0, 0], ["Zr", "3a", 0, 0, 0], ["S", "6c", 0, 0, 0.2613], ["S", "18h", 0.1658, 0.8342, 0.0716]], "relaxed_in": "r²SCAN", "starting_structure": "a calculated one from the Alexandria database"}, "ground_state": {"method": "r²SCAN", "program": "dft", "energy_above_hull_meV_per_atom": 0, "magnetic_order": "none"}, "notes_on_the_results": {"notes": ["Two bands meet at the valence top, to within 5 meV."]}, "run_times": {"this_property": ["r²SCAN single point with band energies (15 atoms, 3×3×3 k-mesh, bands at 28 k-points): 13 s on 4 vCPUs (Intel Xeon).", "r²SCAN single point with band energies, 5 runs (15 atoms, 3×3×3 k-mesh): from 7 s (bands at 68 k-points) to 21 s (bands at 320 k-points) on 16 vCPUs, summing to 62 s.", "BoltzTraP2, band interpolation and Boltzmann transport (15 atoms, 6 bands, 421 irreducible k-points): 16 s on 4 vCPUs (AMD EPYC).", "Together these used 18 vCPU-minutes."]}}